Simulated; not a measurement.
{"formula": "CoInTiSe3", "space_group": "P2_1/m", "property": "electric field gradients and quadrupole couplings", "method": {"name": "r²SCAN", "program": "dft", "known_error": "In our tests on 74 crystals, none a known magnet or with a U, 83 quadrupole couplings lay typically 10% from the measured ones, but small ones can be far off, and in four salts with nearly degenerate d orbitals Fe's Mössbauer splittings were mostly 1.6 to 3 times too large."}, "notes": ["The gradients are for atoms at rest. Vzz is the tensor's principal value of largest size. A coupling is the size of eQVzz/h, for the isotope's tabulated quadrupole moment Q (Stone, IAEA, INDC(NDS)-0833, 2021). A site's number counts its element's sites in the structure's order.", "Spin–orbit coupling is left out, which can move the gradients at and beside In. In our tests it moved some heavy elements' by next to nothing, and Bi's in Bi₂Se₃ by over half.", "The remaining notes are on the crystal's structure and ground state.", "r²SCAN's large moments can open a gap in a chalcogenide or pnictide of Fe, Co or Ni that is really a metal, as FeSe is, though a real gap may also be over twice as wide.", "r²SCAN can choose the wrong magnetic order, or give one to a crystal that really has none.", "r²SCAN puts the magnetic metals Cr, Fe and Co too low in energy beside many of their compounds, so this crystal's energy above the hull may be too high."], "caution": "Some of these results are doubtful; see the notes after them.", "values": {"sites": {"Co": {"Vzz_1e21_V_per_m2": 2.61, "asymmetry": 0.11, "isotope": "59Co", "quadrupole_coupling_size_MHz": 26.5, "highest_NQR_line_MHz": 5.67}, "In": {"Vzz_1e21_V_per_m2": 6.15, "asymmetry": 0.8, "Vzz_axis": "at 85° to its shortest bond (to Se)", "isotope": "115In", "quadrupole_coupling_size_MHz": 115, "highest_NQR_line_MHz": 18.1}, "Ti": {"Vzz_1e21_V_per_m2": -1.91, "asymmetry": 0.08, "isotope": "49Ti", "quadrupole_coupling_size_MHz": 11.4, "highest_NQR_line_MHz": 2.44}, "Se1": {"Vzz_1e21_V_per_m2": 6.61, "asymmetry": 0.41}, "Se2": {"Vzz_1e21_V_per_m2": -3.98, "asymmetry": 0.92}, "Se3": {"Vzz_1e21_V_per_m2": -7.3, "asymmetry": 0.67}}}, "structure": {"cell": {"a": 8.053, "b": 3.647, "c": 10.291, "beta": 114.52}, "sites": [["Co", "2e", 0.0723, 0.25, 0.112], ["In", "2e", 0.3124, 0.25, 0.7784], ["Ti", "2e", 0.7116, 0.25, 0.6719], ["Se", "2e", 0.0756, 0.25, 0.3424], ["Se", "2e", 0.5496, 0.25, 0.3849], ["Se", "2e", 0.7579, 0.25, 0.9284]], "relaxed_in": "r²SCAN", "starting_structure": "a calculated one from the Alexandria database"}, "ground_state": {"method": "r²SCAN", "program": "dft", "energy_above_hull_meV_per_atom": 94, "magnetic_order": "antiferromagnetic"}, "notes_on_the_results": {"notes": ["By Löwdin's projections, In's p orbital along the axis of Vzz holds 0.29 electrons, and the two across it 0.39 each on average. These counts move charge from anions to cations, so they compare only between sites with like neighbours, and to about 0.03 electron. In our tests an imbalance of under 0.2 electron followed the gradient poorly.", "The gradients are those of the magnetic state, whose order, uneven filling of the orbitals or slight distortion can give a site a gradient or an asymmetry that the structure's symmetry forbids. Where it makes a site's atoms differ, the largest is given. Vzz runs from +2.23 to +2.61 at Co, from −1.91 to −1.64 at Ti, from +6.20 to +6.61 at Se1 and from −7.30 to −6.57 at Se3. An NQR line leaves out the hyperfine field of that order, which would split it.", "Where the asymmetry is near 1, Vzz's sign and axis say little.", "The remaining notes are on the crystal's structure and ground state.", "The crystal's relaxation moved far from the starting structure.", "In its magnetic order, a distortion shifts atoms by up to 0.02 Å, which is averaged out in the structure that is given."]}, "run_times": {"this_property": ["r²SCAN single point with electric field gradients (48 atoms, 36 k-points, spin-polarised): 5.5 min on 16 vCPUs (AMD EPYC).", "r²SCAN single point (48 atoms, 36 k-points, spin-polarised): 7.7 min on 16 vCPUs (AMD EPYC).", "Together these used 3.5 vCPU-hours."]}}